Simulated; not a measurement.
{"formula": "BiZn2ScO6", "space_group": "R3", "property": "large polarons", "method": {"name": "r²SCAN, by Fröhlich's model and Feynman's solution of it, from the band masses, the Born charges and the vibrations at Γ", "program": "dft", "known_error": "In our tests on six simple semiconductors and halides, the electrons' coupling lay within 20% of the value that follows from measurements in five (listed by Devreese, arXiv:cond-mat/0004497) and was half of it in CuCl (whose measured phonon we took from memory), and holes, edges of d or f bands and compounds of Pb, Bi or Po weren't tested."}, "notes": ["Spin–orbit coupling is left out. Where an edge is made of the levels of Bi, other than s levels, it can change that carrier's mass severalfold, and the other values change with the mass.", "Masses are in electron masses, at the polar phonons' energy from each band edge, and α is the Fröhlich coupling. The model leaves out short-range forces, which can trap a carrier whatever its α.", "The remaining notes are on the crystal's structure and ground state.", "The gap of an oxide of Zn, Cd, In or tetravalent Sn in r²SCAN is often half the real one."], "caution": "Some of these results are doubtful; see the notes after them.", "values": {"electron_frohlich_coupling": 1.37, "electron_polaron_binding_meV": 87, "electron_polaron_mass_m_e": 0.47, "hole_frohlich_coupling": 4.74, "hole_polaron_binding_meV": 317, "hole_polaron_mass_m_e": 17, "mean_longitudinal_polar_phonon_meV": 62}, "structure": {"cell": {"a": 5.319, "c": 14.277}, "sites": [["Bi", "3a", 0, 0, 0], ["Zn", "3a", 0, 0, 0.2152], ["Zn", "3a", 0, 0, 0.7145], ["Sc", "3a", 0, 0, 0.497], ["O", "9b", 0.0047, 0.3064, 0.5977], ["O", "9b", 0.0034, 0.6976, 0.0974]], "relaxed_in": "r²SCAN", "starting_structure": "a calculated one from the Alexandria database"}, "ground_state": {"method": "r²SCAN", "program": "dft", "energy_above_hull_meV_per_atom": 32, "magnetic_order": "none"}, "notes_on_the_results": {"notes": ["ε∞ is 5.04 and ε₀ is 20.3, and 1/ε∞ − 1/ε₀, as a mean over directions, is 0.148. The longitudinal polar modes that screen most lie between 33 and 81 meV.", "Electrons, at Γ: the conductivity mass is 0.37, and α uses ⟨√m⟩² = 0.37. Summed over the polar modes, α is 1.37, and with a mean phonon of 62 meV the length √(ħ/2mω) is 12.8 Å. The polaron is bound by 86.6 meV, and its mass is 0.47.", "Holes, at Γ: the conductivity mass is 4.8, and α uses ⟨√m⟩² = 4.5, over 2 bands. Summed over the polar modes, α is 4.74, and with a mean phonon of 62 meV the length √(ħ/2mω) is 3.7 Å. The polaron is bound by 317 meV, and its mass is 17. The bands' mixing, which is left out, would make the polaron heavier. By direction and band, the masses run from about 1.6 to 13 or more, so one mass stands for them only roughly. So heavy a carrier, with so short a length, may really be a small polaron, which this model doesn't describe."]}, "run_times": {"this_property": ["r²SCAN DFPT Γ-point phonons, permittivity and Born charges with their ground state (10 atoms, 5×5×5 k-mesh, further k-points of its own for the field's response): 38 s on 16 vCPUs (Intel Xeon).", "r²SCAN single point with band energies (10 atoms, 98 k-points, bands at 77 k-points): 18 s on 4 vCPUs (Intel Xeon).", "Together these used 11 vCPU-minutes."]}}